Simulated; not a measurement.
{"material": "amorphous SiO₂/largely crystalline HfO₂ with an oxide layer of 50% Nb and 50% Ti", "family": "dipole layers between amorphous silica and largely crystalline hafnia", "design": {"dopant": "Nb", "codopant": "Ti", "share": 50}, "added_cations_1e14_per_cm2": {"Nb": 3.63, "Ti": 3.63}, "method": "Learned potentials made this structure. NEP89 quenched the two films, and PET-MAD relaxed them, and then, with every mass set to 25 u, melted the middle of the stack at 5000 K, held it at 3200 K for 4.5 ps, cooled it to 1400 K in 9 ps and then to 100 K, and relaxed it. r²SCAN at 500 eV (PAW, Γ point, dipole correction) then relaxed it for up to 12 steps, towards 0.12 eV/Å. Atoms tagged 0 stayed where the potentials put them, and those tagged 2 moved as one body. The undoped stacks' and crystalline oxides' values were calculated beforehand in the DFT code, with the same PAW files. A threshold shift is the vacuum step of a blank, which is the same stack with a layer of HfO₂, less this stack's.", "check_against_measurements": "This method missed its check: for six elements, differences between mean shifts were 0.32 V off, where 0.25 was allowed and predicting no change gives 0.44. That supports a large change's direction, and not its size. The other quantities are unchecked. No measured shift was compared for Nb. Measured with Ti alone, in other stacks: about +0.25 V for 1 nm of its oxide (Maeng et al., Applied Physics Letters 96, 082905, 2010).", "limits": "There is no silicon channel, gate metal or fixed charge, and the layer was put at the interface by hand. The potentials have no explicit long-range electrostatics. PET-MAD's energies favour large dipoles more than r²SCAN's do, so it probably exaggerates differences between layers. The slab's free faces can set its gap. The melt's height is fixed by an assumed volume for each oxide, which the added thickness mostly repeats.", "note": "This is one small glass. Its step scatters from glass to glass by 0.6 to 1.2 V, depending on the layer, so only the mean of many is a prediction. A state's shares are as the DFT code divides it among the atoms, and another division would give other shares.", "zero_of_the_shifts": "The blank only adds HfO₂ to HfO₂, which should shift nothing, yet its vacuum step lies 0.26 ± 0.05 V from that of the stack with no layer, for an unknown cause. So the zero of these shifts is unsure by about that much, and those from the blank were mostly more negative than the measured ones. This layer's mean shift is negative from the blank and positive from the stack with no layer, so the calculation doesn't show which way it moves a threshold.", "threshold_shift_of_all_cells_V": {"mean": -0.101, "standard_error": 0.06, "cells": 127, "mean_from_the_stack_with_no_layer": 0.162}, "r2SCAN": {"vacuum_step_hafnia_less_silica_eV": -1.441, "slab_gap_eV": 2.326, "highest_filled_state_shares": {"O": 0.93, "Si": 0.07, "Hf": 0.0, "Ti": 0.0, "Nb": 0.0}, "lowest_empty_state_shares": {"O": 0.32, "Si": 0.0, "Hf": 0.06, "Ti": 0.01, "Nb": 0.61}, "threshold_shift_V": -0.4, "largest_force_left_eV_per_angstrom": 0.089, "dopants": {"Nb": {"effective_coordination_number": 4.76, "oxygen_bond_angstrom": 1.921, "share_of_its_oxygens_on_Si": 0.11, "share_of_its_oxygens_on_Hf": 0.63}, "Ti": {"effective_coordination_number": 4.11, "oxygen_bond_angstrom": 1.842, "share_of_its_oxygens_on_Si": 0.47, "share_of_its_oxygens_on_Hf": 0.29}}, "Si_O_Si_bridges": 42, "oxygens_on_one_Si": 11, "O_O_bonds": 0}, "structure_from_the_learned_potentials": {"cell_angstrom": [10.5, 10.5, 30.0], "elements": "O Si O Si O O Si Si O Si O Si O O O O Si O O O O Si Si O O O Si O O O O O Si O O O O Si O O O O Si O O Si Si Si O O O Si O O Si O O O O O O Si Si O O O O O Si Si Si Si O Hf O O Hf O O O Hf Hf O O O Hf O Hf O Hf O O Hf O O O O Hf O O O O O Hf Hf O O Hf Hf O O Hf Hf O Hf O O Hf O O O O O O O O Hf O Hf O Hf O O O O O O Hf O O O Hf Hf Hf O O O O O O Ti O Ti O O O Nb O Ti O O O Nb Ti O O Nb O O Nb", "tags": "00111000011111000101011110011001010101110110101111110011011000000000001111222222211212111121222212111111212122222222212111122221112212121111211111111111111111111111111111", "positions_angstrom": [[10.264, 2.8, 5.703], [2.263, 7.018, 7.248], [9.751, 7.822, 18.328], [5.816, 9.908, 12.929], [3.782, 7.454, 11.263], [3.798, 2.827, 8.492], [10.419, 5.594, 7.743], [8.931, 3.667, 6.212], [3.517, 6.931, 6.244], [4.271, 5.19, 13.905], [4.318, 0.988, 10.302], [3.74, 2.484, 10.045], [7.093, 3.789, 11.463], [4.991, 8.594, 13.352], [2.628, 7.058, 8.828], [5.298, 7.05, 8.068], [6.586, 6.3, 8.661], [6.864, 1.468, 10.216], [7.691, 7.498, 8.726], [6.833, 3.699, 15.086], [1.378, 5.684, 7.064], [9.611, 2.517, 13.318], [4.514, 7.993, 14.773], [9.128, 2.533, 10.18], [9.318, 6.896, 10.949], [4.754, 1.205, 6.551], [3.985, 2.627, 6.888], [9.376, 9.231, 9.871], [0.31, 2.799, 12.283], [5.816, 10.239, 8.522], [1.142, 0.468, 6.333], [9.637, 9.312, 15.368], [9.658, 3.0, 8.773], [1.099, 8.328, 10.82], [2.437, 2.69, 6.34], [2.188, 2.492, 10.475], [10.167, 6.987, 8.52], [5.747, 4.666, 11.236], [4.573, 3.646, 10.776], [3.052, 1.047, 15.449], [7.506, 3.908, 5.426], [0.355, 7.185, 13.135], [5.773, 0.29, 10.078], [3.308, 9.922, 7.643], [9.275, 3.914, 14.034], [5.055, 7.336, 6.481], [0.41, 9.708, 10.171], [9.079, 7.664, 9.513], [6.214, 5.75, 10.127], [6.13, 9.787, 11.321], [6.988, 9.983, 14.104], [2.571, 7.091, 10.427], [1.452, 8.335, 6.74], [1.031, 9.946, 8.74], [0.315, 6.973, 11.562], [0.639, 0.423, 11.18], [5.306, 8.948, 6.258], [1.443, 5.982, 10.959], [5.211, 5.336, 12.59], [5.923, 6.235, 5.616], [10.247, 4.506, 8.925], [1.723, 9.815, 7.318], [6.281, 4.722, 6.187], [6.855, 5.044, 7.676], [4.933, 3.802, 6.259], [8.547, 2.899, 7.595], [9.44, 5.187, 6.522], [0.447, 2.175, 8.188], [0.943, 2.064, 6.619], [4.836, 10.209, 7.216], [1.406, 1.785, 11.69], [7.808, 2.397, 11.11], [4.849, 6.386, 14.89], [0.706, 9.252, 19.142], [0.621, 6.367, 24.511], [0.615, 8.809, 24.572], [9.37, 2.421, 24.15], [2.366, 6.416, 22.552], [4.116, 6.366, 24.509], [2.367, 1.169, 22.568], [2.366, 7.662, 24.141], [4.092, 3.989, 19.007], [2.534, 2.519, 18.526], [9.367, 9.141, 22.759], [0.503, 6.962, 15.933], [5.869, 2.421, 24.15], [4.11, 2.559, 20.559], [5.868, 1.378, 20.41], [7.659, 8.975, 17.063], [2.275, 6.43, 20.403], [5.864, 6.42, 22.552], [5.717, 10.385, 18.97], [0.62, 5.003, 23.034], [2.367, 3.887, 22.753], [7.618, 8.809, 24.574], [0.618, 3.565, 24.569], [7.541, 10.49, 20.845], [9.367, 7.665, 24.143], [2.626, 10.485, 18.966], [4.134, 10.483, 20.938], [7.745, 7.705, 20.298], [4.213, 3.585, 14.226], [2.214, 5.016, 18.902], [9.47, 6.506, 20.43], [4.117, 10.255, 23.05], [2.557, 8.022, 18.944], [9.37, 6.417, 22.555], [9.352, 1.34, 20.408], [7.619, 10.257, 23.053], [5.869, 3.891, 22.755], [7.619, 1.123, 24.527], [2.368, 2.418, 24.15], [0.617, 10.255, 23.051], [9.371, 3.887, 22.751], [7.621, 5.003, 23.032], [0.621, 1.122, 24.527], [4.116, 8.807, 24.571], [7.63, 3.927, 19.319], [4.119, 1.121, 24.526], [7.628, 5.29, 20.934], [4.052, 5.312, 20.812], [5.97, 2.613, 18.741], [0.719, 0.005, 20.827], [5.869, 9.145, 22.763], [7.621, 3.566, 24.565], [5.868, 1.173, 22.568], [5.867, 7.663, 24.141], [4.128, 7.834, 20.924], [7.488, 9.265, 19.079], [0.844, 10.021, 17.15], [4.117, 5.003, 23.034], [2.366, 9.142, 22.76], [0.64, 5.32, 20.988], [9.368, 1.168, 22.569], [9.349, 10.285, 19.055], [7.616, 6.368, 24.505], [9.176, 2.582, 18.826], [2.372, 1.47, 20.463], [0.576, 7.776, 20.52], [8.205, 0.972, 16.47], [4.117, 3.564, 24.566], [2.268, 1.016, 17.192], [0.4, 3.682, 18.437], [5.893, 6.557, 20.449], [9.43, 5.077, 19.059], [0.654, 2.509, 20.3], [2.652, 5.568, 13.906], [5.624, 7.963, 18.93], [5.656, 1.238, 16.113], [2.467, 1.505, 12.853], [6.575, 10.172, 15.872], [2.872, 8.143, 14.831], [3.816, 1.807, 14.003], [5.064, 0.832, 13.147], [4.478, 3.856, 17.018], [10.043, 4.31, 16.66], [9.387, 7.811, 16.453], [8.366, 1.833, 12.524], [1.614, 6.927, 14.458], [10.147, 1.417, 14.405], [8.276, 6.466, 15.712], [7.524, 4.04, 17.296], [4.146, 9.042, 19.526], [5.993, 3.02, 16.616], [7.588, 2.492, 20.776], [5.174, 8.941, 15.921], [9.897, 0.623, 16.07], [5.867, 5.148, 19.08], [0.544, 2.0, 16.991], [8.464, 4.562, 15.666]]}, "structure_after_r2SCAN": {"cell_angstrom": [10.5, 10.5, 30.0], "elements": "O Si O Si O O Si Si O Si O Si O O O O Si O O O O Si Si O O O Si O O O O O Si O O O O Si O O O O Si O O Si Si Si O O O Si O O Si O O O O O O Si Si O O O O O Si Si Si Si O Hf O O Hf O O O Hf Hf O O O Hf O Hf O Hf O O Hf O O O O Hf O O O O O Hf Hf O O Hf Hf O O Hf Hf O Hf O O Hf O O O O O O O O Hf O Hf O Hf O O O O O O Hf O O O Hf Hf Hf O O O O O O Ti O Ti O O O Nb O Ti O O O Nb Ti O O Nb O O Nb", "tags": "00111000011111000101011110011001010101110110101111110011011000000000001111222222211212111121222212111111212122222222212111122221112212121111211111111111111111111111111111", "positions_angstrom": [[10.264, 2.8, 5.703], [2.263, 7.018, 7.248], [9.988, 7.325, 18.313], [5.851, 9.715, 12.985], [3.776, 7.358, 11.274], [3.798, 2.827, 8.492], [10.419, 5.594, 7.743], [8.931, 3.667, 6.212], [3.517, 6.931, 6.244], [4.301, 4.994, 13.855], [4.349, 0.956, 10.315], [3.773, 2.448, 10.04], [7.156, 3.707, 11.455], [5.007, 8.404, 13.391], [2.628, 7.058, 8.828], [5.298, 7.05, 8.068], [6.586, 6.3, 8.661], [6.92, 1.356, 10.26], [7.691, 7.498, 8.726], [6.987, 3.122, 15.299], [1.378, 5.684, 7.064], [9.676, 2.268, 13.372], [4.559, 7.738, 14.795], [9.168, 2.492, 10.182], [9.31, 6.863, 10.944], [4.754, 1.205, 6.551], [3.985, 2.627, 6.888], [9.382, 9.206, 9.887], [0.364, 2.675, 12.361], [5.816, 10.239, 8.522], [1.142, 0.468, 6.333], [9.784, 8.895, 15.413], [9.658, 3.0, 8.773], [1.107, 8.279, 10.812], [2.437, 2.69, 6.34], [2.239, 2.453, 10.536], [10.167, 6.987, 8.52], [5.818, 4.593, 11.213], [4.638, 3.592, 10.75], [3.202, 0.836, 15.532], [7.506, 3.908, 5.426], [0.384, 7.104, 13.122], [5.788, 0.222, 10.108], [3.308, 9.922, 7.643], [9.346, 3.606, 14.195], [5.055, 7.336, 6.481], [0.42, 9.665, 10.165], [9.078, 7.648, 9.516], [6.263, 5.708, 10.125], [6.096, 9.691, 11.35], [7.057, 9.699, 14.13], [2.559, 7.049, 10.424], [1.452, 8.335, 6.74], [1.031, 9.946, 8.74], [0.312, 6.919, 11.547], [0.66, 0.365, 11.18], [5.306, 8.948, 6.258], [1.426, 5.932, 10.921], [5.28, 5.217, 12.586], [5.923, 6.235, 5.616], [10.247, 4.506, 8.925], [1.723, 9.815, 7.318], [6.281, 4.722, 6.187], [6.855, 5.044, 7.676], [4.933, 3.802, 6.259], [8.547, 2.899, 7.595], [9.44, 5.187, 6.522], [0.447, 2.175, 8.188], [0.943, 2.064, 6.619], [4.836, 10.209, 7.216], [1.455, 1.691, 11.713], [7.868, 2.307, 11.126], [4.865, 6.13, 14.902], [0.879, 8.721, 19.221], [0.787, 5.806, 24.679], [0.782, 8.248, 24.741], [9.537, 1.86, 24.318], [2.533, 5.855, 22.721], [4.283, 5.805, 24.678], [2.534, 0.607, 22.737], [2.533, 7.101, 24.31], [4.243, 3.443, 19.194], [2.673, 1.984, 18.691], [9.533, 8.58, 22.928], [0.596, 6.501, 15.864], [6.036, 1.86, 24.318], [4.262, 1.991, 20.722], [6.034, 0.822, 20.588], [7.82, 8.523, 17.169], [2.438, 5.891, 20.559], [6.031, 5.859, 22.72], [5.872, 9.846, 19.146], [0.786, 4.442, 23.202], [2.534, 3.325, 22.921], [7.785, 8.248, 24.743], [0.784, 3.004, 24.737], [7.695, 9.914, 21.004], [9.534, 7.103, 24.311], [2.802, 9.954, 19.069], [4.278, 9.915, 21.101], [7.945, 7.135, 20.371], [4.265, 3.406, 14.214], [2.386, 4.483, 19.076], [9.642, 5.929, 20.626], [4.284, 9.694, 23.219], [2.734, 7.482, 19.096], [9.537, 5.855, 22.724], [9.524, 0.77, 20.569], [7.785, 9.696, 23.221], [6.036, 3.33, 22.924], [7.786, 0.562, 24.696], [2.535, 1.857, 24.319], [0.784, 9.694, 23.219], [9.538, 3.326, 22.919], [7.788, 4.442, 23.2], [0.788, 0.56, 24.695], [4.282, 8.246, 24.739], [7.8, 3.369, 19.513], [4.286, 0.56, 24.694], [7.787, 4.74, 21.111], [4.214, 4.756, 20.982], [6.145, 2.072, 18.951], [0.909, -0.568, 20.968], [6.035, 8.584, 22.931], [7.788, 3.004, 24.733], [6.035, 0.611, 22.737], [6.034, 7.102, 24.31], [4.293, 7.277, 21.084], [7.638, 8.728, 19.209], [1.022, 9.579, 17.227], [4.284, 4.441, 23.202], [2.533, 8.58, 22.928], [0.82, 4.774, 21.168], [9.535, 0.606, 22.738], [9.511, 9.711, 19.237], [7.782, 5.807, 24.674], [9.338, 2.015, 18.98], [2.523, 0.899, 20.612], [0.71, 7.22, 20.586], [8.455, 0.519, 16.555], [4.284, 3.003, 24.735], [2.458, 0.55, 17.287], [0.544, 3.113, 18.576], [6.065, 6.016, 20.606], [9.607, 4.51, 19.255], [0.81, 1.942, 20.459], [2.693, 5.384, 13.76], [5.792, 7.424, 19.092], [5.856, 0.684, 16.425], [2.496, 1.304, 12.872], [6.762, 9.71, 15.952], [2.923, 7.917, 14.89], [3.827, 1.627, 14.033], [5.128, 0.643, 13.291], [4.638, 3.295, 17.198], [10.154, 3.824, 16.833], [9.525, 7.364, 16.506], [8.42, 1.691, 12.518], [1.67, 6.716, 14.397], [10.208, 1.09, 14.378], [8.354, 6.009, 15.9], [7.668, 3.545, 17.505], [4.306, 8.501, 19.684], [6.172, 2.483, 16.838], [7.77, 1.922, 20.961], [5.31, 8.55, 15.982], [10.099, 0.199, 16.031], [6.023, 4.601, 19.265], [0.736, 1.533, 17.062], [8.578, 4.105, 15.876]]}, "run_times": ["melt and quench of 2 cells with the learned potential PET-MAD, 64 runs (170 atoms): 3,146 to 6,176 s each on 4 vCPUs (AMD EPYC, Intel Xeon).", "r²SCAN relaxation, 128 runs (170 atoms): 121 to 944 s each on 16 vCPUs (AMD EPYC, Intel Xeon).", "HSE06 single point, 4 runs (170 atoms): 525 to 1,645 s each on 16 vCPUs (AMD EPYC, Intel Xeon)."]}